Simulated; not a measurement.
{"material": "ZnO with Sc on 8.33% of the cation sites and compensating vacancies on 4.17% of the cation sites, stress-free", "series": ["ZnO with 4 X on cation sites and 2 cation vacancies, in a cell of 48 formula units, stress-free: the element X changes", "ZnO with 2n Sc on cation sites and n cation vacancies, in a cell of 48 formula units, stress-free: the number n changes"], "method": "Plane-wave PAW DFT in our DFT code, with static nuclei, in a neutral periodic cell of 48 formula units, Zn42Sc4O48. Structures were searched with the learned potential PET-MAD, which also proposed the steps, and relaxed on r²SCAN+rVV10's forces at the k-point (¼, ¼, ¼). Values in r²SCAN, PBEsol and LDA are each relaxed again in that functional, on its own lattice, and HSE06's are single points on the r²SCAN+rVV10 structures. Energies, gaps and charges are taken on four k-points that include Γ, after a search for lower electronic states, which also tries spin in the main method, and in the others if the gap is narrow. A gap is between the last filled and the first empty level there, a defect's included. The smooth cutoff is centred at 570 eV, or 510 eV in HSE06. The cell's size and c/a are free, and it keeps its hexagonal or cubic shape. The cations are in one fixed quasi-random arrangement. Coordinations are Hoppe's effective ones, with their weighted bond lengths. PET-MAD tried each compensating vacancy or guest anion on each site in turn, separately in each stress-free phase. The layered structure is the wurtzite's own cell, relaxed with each column's mean buckling held at zero, so it needn't be a minimum. Rock salt and zinc blende have a quasi-random arrangement of their own. Two cells' levels are lined up by the mean electrostatic potential at their O atoms. There is no vibrational, surface or interface energy.", "known_errors": ["The checks against measurements give mean differences, for r²SCAN+rVV10 unless another method is named. Our marks were set beforehand. A value's is in brackets, and changes between compositions or stresses have to be within 50% of their size, with 80% going the right way.", "The lattice constant a, against AlScN and GaScN films: 0.8% off on 13 values (mark 1%); the changes are 31% off; 9 of 9 go the right way. This met our marks.", "The ratio c/a, against AlScN, AlBN, GaScN and ZnMgO films: 0.9% off on 20 values (mark 1.5%); the changes are 33% off; 12 of 12 go the right way. This met our marks.", "The HSE06 gap, against AlScN, AlBN, AlYN and ZnMgO films: 12% off on 13 values (mark 10%); the changes are 39% off; 7 of 8 go the right way. This missed our marks.", "The dopant's share past which rock salt is lower than wurtzite, against where it first appears in films: 33% off on 4 values (mark 25%). This missed our marks. It's 49% against 35 to 40% in AlScN, 37% against 58% in ZnMgO, and 19% against 30% in AlCrN.", "Other dopants weren't checked, nor the effects of vacancies or strain.", "VASP's r²SCAN+rVV10 differs by 1% on 7 energies (of 339 meV per formula unit on average).", "In undoped crystals, on 33 energies (of 350 meV per formula unit on average), the differences from the RPA are 3% for r²SCAN+rVV10, 5% for r²SCAN, 9% for PBEsol, 6% for LDA and 4% for HSE06.", "A doped cell's stress-free phases are searched twice, the second time harder. So a lower form may remain.", "Another quasi-random arrangement of the dopants changed 36 energies between phases by 5% on average, and 27 meV per formula unit at most."], "energy_over_the_wurtzite_phase_meV_per_formula_unit": {"layered hexagonal (held flat)": {"r²SCAN+rVV10": 52.5, "r²SCAN": 62.5, "PBEsol": 65.5, "LDA": 64.2, "HSE06": 71.5, "methods_agree_on_the_sign": "yes"}, "rock salt": {"r²SCAN+rVV10": 56.7, "r²SCAN": 108.5, "PBEsol": 125.5, "LDA": 109.2, "HSE06": 161.4, "methods_agree_on_the_sign": "yes"}, "zinc blende": {"r²SCAN+rVV10": 12.5, "r²SCAN": 14.8, "PBEsol": 11.2, "LDA": 8.5, "HSE06": 23.1, "methods_agree_on_the_sign": "yes"}}, "lowest_of_these": {"r²SCAN+rVV10": "wurtzite", "r²SCAN": "wurtzite", "PBEsol": "wurtzite", "LDA": "wurtzite", "HSE06": "wurtzite"}, "changes": {"from": "ZnO, stress-free", "the layered hexagonal (held flat) phase's energy over the wurtzite phase's, in meV per formula unit": {"r²SCAN+rVV10": -55.1, "r²SCAN": -56.3, "PBEsol": -56.2, "LDA": -60.2, "HSE06": -59.7, "methods_agree_on_the_sign": "yes"}, "the rock salt phase's energy over the wurtzite phase's, in meV per formula unit": {"r²SCAN+rVV10": -95.0, "r²SCAN": -97.4, "PBEsol": -98.7, "LDA": -107.5, "HSE06": -102.0, "methods_agree_on_the_sign": "yes"}, "the zinc blende phase's energy over the wurtzite phase's, in meV per formula unit": {"r²SCAN+rVV10": -4.9, "r²SCAN": -3.2, "PBEsol": -2.8, "LDA": -4.7, "HSE06": 0.2, "methods_agree_on_the_sign": "too close to tell"}, "the wurtzite phase's gap, in eV": {"r²SCAN+rVV10": 0.36, "r²SCAN": 0.32, "PBEsol": 0.34, "LDA": 0.36, "HSE06": 0.3, "methods_agree_on_the_sign": "yes"}, "the wurtzite phase's last filled and first empty levels, in eV": {"HSE06": [-0.08, 0.22]}}, "phases": {"wurtzite": {"search": "PET-MAD relaxed 171 starts, of which 169 kept this phase, and r²SCAN+rVV10 refined 18.", "r²SCAN+rVV10": {"a_A": 3.266, "c_A": 5.112, "c_over_a": 1.565, "mean_u": 0.3961, "least_and_most_buckling_of_a_column_A": [0.08, 0.59], "volume_per_cation_site_A3": 23.61, "by_element": {"Zn": {"coordination": 4.0, "bond_A": 1.967, "bader_charge_e": 1.29}, "Sc": {"coordination": 4.1, "bond_A": 2.011, "bader_charge_e": 2.04}, "O": {"coordination": 3.8, "bond_A": 1.97, "bader_charge_e": -1.3}}}, "r²SCAN": {"a_A": 3.275, "c_A": 5.139}, "PBEsol": {"a_A": 3.265, "c_A": 5.149}, "LDA": {"a_A": 3.226, "c_A": 5.077}, "gap_eV": {"r²SCAN+rVV10": 1.57, "r²SCAN": 1.58, "PBEsol": 1.06, "LDA": 1.17, "HSE06": 2.87}, "lowest_sites_found": [{"what": "cation vacancy", "bonded_sites": ["O", "O", "O", "O"], "nearest_dopant_A": 3.2, "nearest_vacancy_A": 4.6}, {"what": "cation vacancy", "bonded_sites": ["O", "O", "O", "O"], "nearest_dopant_A": 3.2, "nearest_vacancy_A": 4.6}]}, "layered hexagonal (held flat)": {"r²SCAN+rVV10": {"a_A": 3.426, "c_A": 4.46, "c_over_a": 1.302, "mean_u": 0.5, "least_and_most_buckling_of_a_column_A": [0.0, 0.0], "volume_per_cation_site_A3": 22.66, "by_element": {"Zn": {"coordination": 4.3, "bond_A": 2.018, "bader_charge_e": 1.31}, "Sc": {"coordination": 4.7, "bond_A": 2.031, "bader_charge_e": 2.04}, "O": {"coordination": 4.2, "bond_A": 2.02, "bader_charge_e": -1.32}}}, "r²SCAN": {"a_A": 3.432, "c_A": 4.486}, "PBEsol": {"a_A": 3.424, "c_A": 4.492}, "LDA": {"a_A": 3.385, "c_A": 4.428}, "gap_eV": {"r²SCAN+rVV10": 1.67, "r²SCAN": 1.72, "PBEsol": 1.19, "LDA": 1.29, "HSE06": 2.96}, "last_filled_and_first_empty_levels'_shifts_from_the_wurtzite_phase_eV": {"HSE06": [-0.06, 0.03]}}, "rock salt": {"search": "PET-MAD relaxed 171 starts, of which 171 kept this phase, and r²SCAN+rVV10 refined 18.", "r²SCAN+rVV10": {"a_A": 4.268, "volume_per_cation_site_A3": 19.43, "by_element": {"Zn": {"coordination": 5.9, "bond_A": 2.125, "bader_charge_e": 1.33}, "Sc": {"coordination": 5.8, "bond_A": 2.104, "bader_charge_e": 2.07}, "O": {"coordination": 5.7, "bond_A": 2.124, "bader_charge_e": -1.34}}}, "r²SCAN": {"a_A": 4.281}, "PBEsol": {"a_A": 4.276}, "LDA": {"a_A": 4.225}, "gap_eV": {"r²SCAN+rVV10": 1.92, "r²SCAN": 1.91, "PBEsol": 1.24, "LDA": 1.47, "HSE06": 3.12}, "last_filled_and_first_empty_levels'_shifts_from_the_wurtzite_phase_eV": {"HSE06": [0.07, 0.32]}, "lowest_sites_found": [{"what": "cation vacancy", "bonded_sites": ["O", "O", "O", "O", "O", "O"], "nearest_dopant_A": 3.0, "nearest_vacancy_A": 3.0}, {"what": "cation vacancy", "bonded_sites": ["O", "O", "O", "O", "O", "O"], "nearest_dopant_A": 3.0, "nearest_vacancy_A": 3.0}]}, "zinc blende": {"search": "PET-MAD relaxed 171 starts, of which 170 kept this phase, and r²SCAN+rVV10 refined 8.", "r²SCAN+rVV10": {"a_A": 4.541, "volume_per_cation_site_A3": 23.41, "by_element": {"Sc": {"coordination": 4.1, "bond_A": 2.011, "bader_charge_e": 2.04}, "Zn": {"coordination": 4.0, "bond_A": 1.964, "bader_charge_e": 1.28}, "O": {"coordination": 3.8, "bond_A": 1.967, "bader_charge_e": -1.29}}}, "r²SCAN": {"a_A": 4.556}, "PBEsol": {"a_A": 4.549}, "LDA": {"a_A": 4.492}, "gap_eV": {"r²SCAN+rVV10": 1.44, "r²SCAN": 1.47, "PBEsol": 0.95, "LDA": 1.05, "HSE06": 2.71}, "last_filled_and_first_empty_levels'_shifts_from_the_wurtzite_phase_eV": {"HSE06": [0.03, -0.13]}, "lowest_sites_found": [{"what": "cation vacancy", "bonded_sites": ["O", "O", "O", "O"], "nearest_dopant_A": 3.2, "nearest_vacancy_A": 3.2}, {"what": "cation vacancy", "bonded_sites": ["O", "O", "O", "O"], "nearest_dopant_A": 3.2, "nearest_vacancy_A": 3.2}]}}, "r²SCAN+rVV10_structure_of_the_wurtzite_phase": {"cell_A": [[9.798, 0.0, 0.0], [0.0, 11.314, 0.0], [0.0, 0.0, 10.223]], "fractional_positions": {"Zn": "0.9998 0.0005 0.0011; 0.1662 0.2509 0.0010; 0.9998 0.1663 0.2538; 0.1583 0.4148 0.2446; 0.9960 0.9987 0.5049; 0.1641 0.2512 0.5068; 0.0013 0.1674 0.7531; 0.1693 0.4202 0.7576; 0.9998 0.5004 0.0023; 0.1661 0.7474 0.9990; 0.9982 0.6649 0.2542; 0.1590 0.9158 0.2477; 0.9999 0.5006 0.5022; 0.1632 0.7476 0.5046; 0.9987 0.6660 0.7510; 0.1666 0.9158 0.7570; 0.3328 0.0028 0.0109; 0.5011 0.2550 0.0075; 0.3351 0.1741 0.2471; 0.5080 0.2438 0.4936; 0.3324 0.1635 0.7577; 0.3409 0.4966 0.0287; 0.4938 0.7514 0.9774; 0.3282 0.6803 0.2485; 0.5015 0.9179 0.2472; 0.3293 0.6643 0.7500; 0.5019 0.9161 0.7518; 0.6664 0.0028 0.0018; 0.8342 0.2489 0.0039; 0.6651 0.1674 0.2494; 0.8276 0.4133 0.2510; 0.6701 0.9965 0.5010; 0.8366 0.2478 0.5018; 0.6703 0.1633 0.7536; 0.8406 0.4144 0.7541; 0.6635 0.4932 0.9998; 0.8355 0.7517 0.9996; 0.8338 0.9186 0.2521; 0.6805 0.5026 0.5003; 0.8277 0.7486 0.5025; 0.6693 0.6705 0.7573; 0.8343 0.9169 0.7521", "Sc": "0.3343 0.9972 0.4924; 0.4981 0.4182 0.7233; 0.3409 0.5022 0.4513; 0.6599 0.6647 0.2415", "O": "0.9973 0.0020 0.1940; 0.1640 0.2492 0.1947; 0.0037 0.1639 0.4477; 0.1627 0.4132 0.4430; 0.0022 0.0006 0.6975; 0.1692 0.2519 0.6995; 0.0009 0.1667 0.9452; 0.1720 0.4190 0.9512; 0.9951 0.5002 0.1950; 0.1574 0.7524 0.1917; 0.9976 0.6659 0.4471; 0.1603 0.9145 0.4439; 0.0033 0.4994 0.6958; 0.1645 0.7515 0.6976; 0.9985 0.6659 0.9436; 0.1684 0.9171 0.9485; 0.3273 0.0010 0.2059; 0.5013 0.2410 0.1934; 0.3325 0.1710 0.4466; 0.5097 0.4146 0.5025; 0.3326 0.9991 0.6901; 0.5000 0.2415 0.6962; 0.3330 0.1674 0.9478; 0.4943 0.4179 0.9289; 0.3271 0.5055 0.2240; 0.4925 0.7555 0.1806; 0.3226 0.6713 0.4400; 0.5036 0.9317 0.4366; 0.3245 0.5030 0.6744; 0.4978 0.7481 0.7423; 0.3266 0.6562 0.9495; 0.4974 0.9249 0.9478; 0.6696 0.9988 0.1937; 0.8353 0.2476 0.1963; 0.6734 0.1643 0.4447; 0.8395 0.4120 0.4451; 0.6679 0.9988 0.6946; 0.8346 0.2491 0.6953; 0.6673 0.1694 0.9447; 0.8354 0.4143 0.9452; 0.6753 0.5014 0.1879; 0.8345 0.7525 0.1944; 0.6809 0.6575 0.4311; 0.8354 0.9144 0.4453; 0.6770 0.5036 0.7008; 0.8339 0.7510 0.6956; 0.6695 0.6645 0.9560; 0.8333 0.9180 0.9447"}}, "run_times": ["one phase's search with PET-MAD, and its r²SCAN+rVV10 relaxations in our DFT code, 6 runs (94 atoms): 436 to 2,230 s each on 8 vCPUs (AMD EPYC 9755, Intel Xeon).", "one route's r²SCAN+rVV10 relaxations and elastic bands in our DFT code, with starts and steps from PET-MAD (94 atoms): 609 s on 8 vCPUs (AMD EPYC 9755).", "r²SCAN+rVV10 single points in our DFT code, with a search for lower electronic states and Bader charges (94 atoms): 966 s on 8 vCPUs (AMD EPYC 9755).", "the phases, bands and saddle relaxed again in r²SCAN, in our DFT code, with steps from PET-MAD (94 atoms): 645 s on 8 vCPUs (AMD EPYC 9755).", "r²SCAN single points in our DFT code, with a search for lower electronic states (94 atoms): 434 s on 8 vCPUs (AMD EPYC 9755).", "the phases, bands and saddle relaxed again in PBEsol, in our DFT code, with steps from PET-MAD (94 atoms): 502 s on 8 vCPUs (AMD EPYC 9755).", "PBEsol single points in our DFT code, with a search for lower electronic states (94 atoms): 130 s on 8 vCPUs (AMD EPYC 9755).", "the phases, bands and saddle relaxed again in LDA, in our DFT code, with steps from PET-MAD (94 atoms): 589 s on 8 vCPUs (AMD EPYC 9755).", "LDA single points in our DFT code, with a search for lower electronic states (94 atoms): 157 s on 8 vCPUs (AMD EPYC 9755).", "HSE06 single points in our DFT code, with a search for lower electronic states (94 atoms): 41 s on one H100."]}